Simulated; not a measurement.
{"fragment": "Al(Me-amd)I2", "formula": "AlC4H9N2I2", "abbreviations": {"Me-amd": "N,N'-dimethylacetamidinate, C4H9N2"}, "face": "NiAl(110)", "about": "Part of a network of reactions for the thermal atomic layer deposition of NiAl on itself. The slab was cut from the crystal at rev-vdW-DF2's lattice (a = 2.881 Å), and is 6.2 Å thick, with its lowest 50% of atoms held and Al and Ni outermost. In rev-vdW-DF2 it had the lowest surface energy of 8 endings of 5 low-index faces that aren't polar, each in its smallest cell, at chemical potentials midway between those of the film's equilibria with its two neighbouring solids. In rev-vdW-DF2's tests of this slab with Cl, CO and an adatom, a finer k-mesh than the energies' moved an energy of adsorption by up to 0.02 eV (1.2%), a wider cell (where the site was the same) by 0.01 eV (1.1%), and more held layers by 0.04 eV (2.9%), where the percentages are of those energies' mean size.", "method": "Plane-wave PAW DFT. rev-vdW-DF2 made the structures and vibrations, from starts that learned potentials proposed, and r²SCAN+rVV10, optB88-vdW and RPBE are single points on those structures. optB88-vdW is close kin to rev-vdW-DF2, so their agreement shows little, and RPBE has no dispersion, so it binds large fragments too weakly. A star marks what is adsorbed. Each fragment is alone in its cell on a clean face, where a film that grows is crowded and rough. Energies are electronic, with no zero-point energy unless they say so. The slab is Al32Ni32, with its lowest 32 atoms held, in a cell of 0.94 nm² by 25 Å, with a dipole correction. Its k-mesh is 2×2 shifted for structures and 3×3 for energies, which are extrapolated from a Gaussian smearing of 0.2 eV. Each energy had a search for lower electronic states. rev-vdW-DF2's also tested for a magnet, and the other methods have spin only where it found one. Free molecules and solids were relaxed in rev-vdW-DF2 too, in cells and meshes of their own, and each method has one cutoff for them and the slab. Atoms count as bonded within 1.22 times the sum of their covalent radii plus 0.1 Å, and hollows of different stacking aren't told apart. Wavenumbers are with the slab held still, so by the reduced mass the stretch of a bond to one of its atoms is too low, by up to about half where that atom is much the lighter.", "search": "The learned potential PET-MAD relaxed 112 starts, which were made by docking it at random sites. It then tried 96 changes to the lowest. Another learned potential relaxed 144 more starts. DFT relaxed 5 of the proposed structures.", "known_errors": ["Against 9 binding energies of H, O and small molecules on Ru, Rh and Ir, derived from measurements, the mean absolute error was 0.33 eV (29% of the mean size) in rev-vdW-DF2, 0.49 (43%) in r²SCAN+rVV10, 0.33 (29%) in optB88-vdW and 0.29 (25%) in RPBE. In rev-vdW-DF2, all of them were too strong. RPBE's error is mostly that of NH₃ and two alkanes, which it binds too weakly or not at all. In rev-vdW-DF2, 7 differences between them of over 0.2 eV (0.61 on average) were 25% off, and 100% had the right sign. So rev-vdW-DF2 missed our pass mark (0.2 eV and 25%, with differences under 50% off and 85% right in sign). Trends between faces are barely tested. No measured case had a halogen, a precursor or a large ligand, or was on Mo or a compound.", "In all 26 whole reactions that were checked against tabulated enthalpies (of metal halides, carbonyls and RuO₄), all four methods put the way from the gaseous precursor to the film too far uphill, by a mean 1.6 to 1.9 eV a molecule (47% to 57% of the mean size). Their spread doesn't show this error, and how it's shared among the steps is unknown.", "A random 75 early fragments were searched again, about three times as hard and from another seed. In rev-vdW-DF2 that found a state over 0.1 eV lower (3% of a mean formation energy) in 6 of them, by at most 0.8 eV. The larger ones among them had had about 50 to 65 starts on PET-MAD, where later ones have 112."], "first_starts_that_became_something_else_on_PET-MAD": {"Al(Me-amd)I* + I*": 82, "Al(Me-amd)* + 2 I*": 4}, "adsorption_energy_eV": {"reaction": "Al(Me-amd)I2(g) → Al(Me-amd)I2*", "rev-vdW-DF2": -1.76, "r²SCAN+rVV10": -1.91, "optB88-vdW": -1.83, "RPBE": 0.22, "range": "2.13 eV, 149% of their mean size (0.15 eV without RPBE)", "signs": "differ, but only by RPBE's"}, "formation_energy_eV": {"reaction": "Al(solid) + 4 CH4(g) + 2 NH3(g) + 2 HI(g) → Al(Me-amd)I2* + 7.5 H2(g)", "rev-vdW-DF2": -0.57, "r²SCAN+rVV10": -0.29, "optB88-vdW": -0.96, "RPBE": 2.44, "range": "3.40 eV, 319% of their mean size (0.67 eV without RPBE)", "signs": "differ, but only by RPBE's"}, "desorption": {"about": "Whole, by detailed balance with an ideal gas, assuming that every collision sticks with no barrier, on 15 sites a nm². It may react sooner. The adsorbate's atoms vibrate harmonically on a rigid slab, with imaginary modes and those under 50 cm⁻¹ raised to that, which understates the entropy of what is loosely bound.", "°C": [200, 300, 400], "rev-vdW-DF2_zero_point_change_on_adsorbing_eV": 0.04, "free_energy_of_adsorption_at_10_Pa_eV": {"rev-vdW-DF2": [-0.11, 0.23, 0.56], "r²SCAN+rVV10": [-0.26, 0.08, 0.41], "optB88-vdW": [-0.18, 0.16, 0.49]}, "log10_rate_constant_per_s": {"rev-vdW-DF2": [2.5, 5.6, 7.7], "r²SCAN+rVV10": [0.9, 4.3, 6.6], "optB88-vdW": [1.7, 4.9, 7.2], "range": [1.6, 1.3, 1.1]}, "unbound_at_this_structure_or_too_weakly_bound_for_a_rate_in": ["RPBE"]}, "in_rev-vdW-DF2": {"bonded": "Al to 2 Al and 2 Ni; N to 1 Al (×2); I to 1 Al", "bonds_to_the_slab_Å": {"Al1–Ni(s)": [2.34, 2.74], "Al1–Al(s)": [2.82, 3.0], "N6–Al(s)": [2.02], "N12–Al(s)": [2.22], "I18–Al(s)": [3.1]}, "own_bonds_Å": {"C2–N6": 1.47, "N6–C7": 1.31, "C7–C8": 1.5, "Al1–N12": 2.03, "C7–N12": 1.4, "N12–C13": 1.48, "Al1–I17": 2.59, "Al1–I18": 2.78}, "bader_charge_e": -0.41, "bader_charges_e": {"Al1": 1.87, "C2": 0.3, "N6": -1.34, "C7": 0.97, "C8": 0.01, "N12": -1.44, "C13": 0.29, "I17": -0.72, "I18": -0.6}, "work_function_eV": {"clean": 4.89, "with_it": 4.17}, "d_band_centre_of_the_bonded_atoms_when_clean_eV": -1.53, "largest_move_of_a_slab_atom_Å": 0.27, "wavenumbers_cm-1": "16 26 34 48 57 70 86 92 109 133 158 171 190 209 231 263 306 320 338 354 406 443 509 544 606 800 933 998 1015 1080 1090 1097 1111 1135 1276 1348 1376 1400 1407 1418 1428 1438 1446 1464 1540 2921 2927 2948 2981 2998 3014 3017 3023 3078", "poses_and_their_eV_above_it_on_the_structures_mesh": [["Al to 2 Al and 2 Ni; N to 1 Al (×2); I to 1 Al", 0.0], ["Al to 1 Al and 1 Ni; N to 1 Al; I to 1 Al (×2)", 0.01], ["Al to 2 Al and 1 Ni; N to 1 Al; I to 1 Ni", 0.06]], "structure_Å": "Al1 0.00 0.00 1.96; C2 -3.97 -1.37 2.96; H3 -3.65 -1.48 4.01; H4 -5.02 -1.04 2.91; H5 -3.90 -2.36 2.49; N6 -3.08 -0.45 2.23; C7 -2.60 0.59 2.87; C8 -3.18 1.05 4.17; H9 -3.35 2.14 4.14; H10 -2.48 0.85 5.00; H11 -4.14 0.57 4.39; N12 -1.52 1.29 2.33; C13 -1.18 2.56 3.02; H14 -1.99 3.29 2.91; H15 -0.29 2.98 2.55; H16 -0.95 2.40 4.08; I17 -0.03 -1.71 3.90; I18 2.26 1.41 2.76; Al(s) -1.44 1.59 0.13; Al(s) 2.02 -0.90 -0.07; Ni(s) 1.09 1.45 -0.10; Ni(s) -0.46 -0.81 -0.19; Al(s) -2.97 -0.80 0.25; Al(s) 3.64 1.54 -0.01"}, "doubts": ["Some of these results are doubtful; see the notes after them."], "notes_on_the_results": {"doubts": ["In DFT 2 of its 5 starts didn't stay whole, and the lowest of those became Al(Me-amd)I* + I*, so this minimum may be a high and short-lived one, whose energy is no guide to how strongly the face binds it."]}, "run_times": ["a search for a fragment's poses with the learned potential PET-MAD (82 atoms): 1,205 s on 16 vCPUs (AMD EPYC).", "relaxations with a learned potential, and not DFT (82 atoms): 29 s on one shared H100.", "rev-vdW-DF2 relaxation of a slab, 6 runs (64 to 82 atoms): 23 to 426 s each on 16 vCPUs (AMD EPYC).", "rev-vdW-DF2 single point on a slab, with a search for lower electronic states, 4 runs (64 to 82 atoms): 12 to 341 s each on 16 vCPUs (AMD EPYC).", "r²SCAN+rVV10 single point on a slab, with a search for lower electronic states, 2 runs (64 to 82 atoms): 68 to 142 s each on 16 vCPUs (AMD EPYC).", "optB88-vdW single point on a slab, with a search for lower electronic states, 2 runs (64 to 82 atoms): 25 to 60 s each on 16 vCPUs (AMD EPYC).", "RPBE single point on a slab, with a search for lower electronic states, 2 runs (64 to 82 atoms): 17 to 44 s each on 16 vCPUs (AMD EPYC).", "rev-vdW-DF2 force constants of an adsorbate by finite differences in the DFT code, 3 runs (82 atoms): 431 to 515 s each on 16 vCPUs (AMD EPYC)."]}